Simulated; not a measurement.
{"formula": "K2Ga2O(PO4)2", "space_group": "P-1", "property": "band gap", "method": {"name": "HSE06, without phonons or spin–orbit coupling, but for the values that name the coupling", "program": "dft", "known_error": "In our tests on crystals other than halides to which it gave 4 to 6 eV, HSE06 missed 14 measured band gaps by 0.4 eV on average, nearly always too narrow, and 28 edges of absorption by as much, either way."}, "notes": ["Coordinates of k are in the reciprocal axes of the conventional cell."], "structure": {"cell": {"a": 4.836, "b": 7.269, "c": 7.291, "alpha": 98.68, "beta": 106.24, "gamma": 109.82}, "sites": [["K", "2i", 0.1869, 0.8227, 0.6481], ["Ga", "2i", 0.1755, 0.247, 0.9778], ["P", "2i", 0.3735, 0.6671, 0.2496], ["O", "1a", 0, 0, 0], ["O", "2i", 0.0521, 0.6829, 0.2265], ["O", "2i", 0.3882, 0.2052, 0.5517], ["O", "2i", 0.3105, 0.4376, 0.2172], ["O", "2i", 0.4638, 0.7379, 0.0741]], "relaxed_in": "r²SCAN", "starting_structure": "a calculated one from the Open Quantum Materials Database"}, "values": {"band_gap_eV": 5.9, "gap_type": "indirect", "valence_top_at": "zone-boundary point k = (−0.5, 0.5, 0.5)", "conduction_bottom_at": "Γ", "least_direct_gap_eV": 6.13, "least_direct_gap_at": "Γ", "band_gap_with_spin_orbit_eV": 5.9}, "ground_state": {"method": "r²SCAN", "program": "dft", "energy_above_hull_meV_per_atom": 25, "band_gap_eV": 4.73, "magnetic_order": "none"}, "notes_on_the_results": {"notes": ["Spin–orbit coupling doesn't change the gap in r²SCAN on this structure, and so is taken not to change HSE06's."]}, "run_times": {"this_property": ["HSE06 single point with band energies (15 atoms, 24 k-points, bands at 4 k-points): 11 s on 16 vCPUs (AMD EPYC).", "r²SCAN+SOC single point with band energies (15 atoms, 60 k-points, with a search for the band edges over many further k-points): 30 s on 16 vCPUs (Intel Xeon).", "Together these used 11 vCPU-minutes.", "Of these, the runs added for a study of the band edges with spin–orbit coupling (methods run: r²SCAN+SOC) used 8.0 vCPU-minutes.", "A calculation may also rest on runs that weren't added for it."]}}